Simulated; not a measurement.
{"formula": "Sr2HfO4", "space_group": "I4_1/acd", "property": "large polarons", "method": {"name": "r²SCAN, by Fröhlich's model and Feynman's solution of it, from the band masses, the Born charges and the vibrations at Γ", "program": "dft", "known_error": "In our tests on six simple semiconductors and halides, the electrons' coupling lay within 20% of the value that follows from measurements in five (listed by Devreese, arXiv:cond-mat/0004497) and was half of it in CuCl (whose measured phonon we took from memory), and holes, edges of d or f bands and compounds of Pb, Bi or Po weren't tested."}, "notes": ["Spin–orbit coupling is left out. Where an edge is made of the levels of Hf, other than s levels, it can change that carrier's mass severalfold, and the other values change with the mass.", "Masses are in electron masses, at the polar phonons' energy from each band edge, and α is the Fröhlich coupling. The model leaves out short-range forces, which can trap a carrier whatever its α.", "The remaining notes are on the crystal's structure and ground state.", "The gap in r²SCAN is typically 20 to 30% too narrow, by our tests."], "caution": "Some of these results are doubtful; see the notes after them.", "values": {"electron_frohlich_coupling": null, "electron_polaron_binding_meV": null, "electron_polaron_mass_m_e": null, "hole_frohlich_coupling": null, "hole_polaron_binding_meV": null, "hole_polaron_mass_m_e": null, "mean_longitudinal_polar_phonon_meV": null}, "structure": {"origin_choice": 2, "cell": {"a": 5.707, "c": 26.05}, "sites": [["Sr", "16d", 0, 0.25, 0.0498], ["Hf", "8a", 0, 0.25, 0.375], ["O", "16d", 0, 0.25, 0.2941], ["O", "16f", 0.2019, 0.4519, 0.125]], "relaxed_in": "r²SCAN", "starting_structure": "a calculated one from the Alexandria database"}, "ground_state": {"method": "r²SCAN", "program": "dft", "energy_above_hull_meV_per_atom": 18, "magnetic_order": "none"}, "notes_on_the_results": {"notes": ["A vibration at Γ is imaginary, at 51i cm⁻¹, so the crystal would distort. That vibration's kinetic energy is 56% O and 44% Sr.", "ε∞ is 3.79. What follows is for the undistorted crystal, and leaves out any vibration that stays imaginary with the long wave's own field. By the others, 1/ε∞ − 1/ε₀, as a mean over directions, is 0.239. The longitudinal polar modes that screen most lie between 18 and 87 meV. One mean stands for them only roughly. Of all this, only ε∞ counts as a value.", "Electrons, at Γ: the conductivity mass is 0.42, and α uses ⟨√m⟩² = 0.42. Summed over the polar modes, α is 2.58, and with a mean phonon of 54 meV the length √(ħ/2mω) is 12.9 Å. The polaron is bound by 144 meV, and its mass is 0.72. None of these numbers for the electrons counts as a value, since the crystal would distort.", "Holes, at Γ: the conductivity mass is 0.97, and α uses ⟨√m⟩² = 8.6. Summed over the polar modes, α is 11.85, and with a mean phonon of 54 meV the length √(ħ/2mω) is 2.9 Å. The polaron is bound by 950 meV, and its mass is 200. By direction and band, the masses run from about 0.94 to 15 or more, so one mass stands for them only roughly. The polaron's binding and mass are unsure, since so strongly coupled a carrier may well trap itself and hop, which a large polaron's model doesn't describe. None of these numbers for the holes counts as a value, since the crystal would distort, and since in some directions their band turns back short of the energy at which its mass is fitted, which can make the conductivity mass several times too light.", "The remaining notes are on the crystal's structure and ground state.", "Another structure of this formula, one from the Materials Project in space group P4_2/ncm, lies 6 meV per atom below the crystal."]}, "run_times": {"this_property": ["r²SCAN DFPT Γ-point phonons, permittivity and Born charges with their ground state (28 atoms, 25 k-points, further k-points of its own for the field's response): 99 s on 16 vCPUs (AMD EPYC).", "r²SCAN single point with band energies (28 atoms, 25 k-points, bands at 49 k-points): 20 s on 16 vCPUs (AMD EPYC).", "Together these used 32 vCPU-minutes."]}}